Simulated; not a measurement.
{"formula": "Mg2Mn3O8", "space_group": "R3m", "property": "magnetic ordering temperature, exchange couplings and magnons", "method": {"name": "r²SCAN+U (U = 1.7 eV on Mn) fit to collinear orders' energies, with a classical Monte Carlo", "program": "The DFT code and UppASD 6.0.2", "known_error": "On oxides and fluorides with a U it was mostly too low, and came within a quarter of the measured ordering temperature for 7 of 9 in our first test but only 1 of 11 in a second, where it gave 0.1 to 2 times the measured one, and it was far too high for a ferromagnetic iodide."}, "notes": ["These values belong to the calculated collinear order, which may well not be the real one, and another order would have others.", "The couplings are from the energies of collinear orders, with the relaxed crystal held. 14 runs were made, in cells of up to 26 atoms. The k-meshes have 32 to 64 points.", "The Curie–Weiss temperature is much rougher than an ordering temperature, and can have the wrong sign where couplings compete.", "A coupling's neighbours are the number of such pairs that an atom of its first site has, on average.", "With the same couplings, quantum spins S would have mean-field and Curie–Weiss temperatures (S + 1)/S times as large as these classical ones.", "With a U the couplings and magnons may still be too strong. Classical spins order too low, which can hide that in the temperature.", "The remaining notes are on the crystal's structure and ground state.", "In our tests on oxides, the gap in r²SCAN with a U missed measured ones by 0.5 eV on average, and was about as often too wide as too narrow.", "r²SCAN+U can choose the wrong magnetic order, or give one to a crystal that really has none."], "caution": "Some of these results are doubtful; see the notes after them.", "structure": {"cell": {"a": 5.761, "c": 14.565}, "sites": [["Mg", "3a", 0, 0, 0], ["Mg", "3a", 0, 0, 0.38], ["Mn", "9b", 0.1633, 0.8367, 0.8345], ["O", "3a", 0, 0, 0.2384], ["O", "3a", 0, 0, 0.7658], ["O", "9b", 0.1514, 0.8486, 0.0934], ["O", "9b", 0.1832, 0.8168, 0.5696]], "relaxed_in": "r²SCAN+U (U = 1.7 eV on Mn)", "starting_structure": "a calculated one from the Alexandria database"}, "values": {"curie_temperature_K": null, "mean_field_temperature_K": 126, "curie_weiss_temperature_K": 125, "model_keeps_the_order": null, "magnon_bandwidth_meV": null, "mean_spins_with_what_they_induce_μB": {"Mn": 3.0}, "chief_couplings": [{"pair": "Mn–Mn", "distance_Å": 2.82, "neighbours": 2, "J_meV": 15.1}, {"pair": "Mn–Mn", "distance_Å": 2.94, "neighbours": 2, "J_meV": 3.6}, {"pair": "Mn–Mn", "distance_Å": 4.99, "neighbours": 4, "J_meV": 0.13}, {"pair": "Mn–Mn", "distance_Å": 5.13, "neighbours": 4, "J_meV": 0.13}, {"pair": "Mn–Mn", "distance_Å": 5.76, "neighbours": 4, "J_meV": -1.2}, {"pair": "Mn–Mn", "distance_Å": 5.76, "neighbours": 2, "J_meV": -0.34}, {"pair": "Mn–Mn", "distance_Å": 5.89, "neighbours": 4, "J_meV": -0.16}]}, "ground_state": {"method": "r²SCAN+U", "program": "dft", "energy_above_hull_meV_per_atom": 62, "magnetic_order": "ferromagnetic", "kind_of_order_is_decided_in_this_method": false}, "notes_on_the_results": {"notes": ["They are fitted to E = −Σ J e·e over pairs of unit vectors, so a positive J favours parallel spins. There are 7 couplings, out to 5.9 Å, which take in those of longer bonds. The fit has no separate term for one bond within that reach, at 5.89 Å, so its coupling is either missing or taken in by others. The fit misses the energies by 0.06 meV per spin, where those energies span 26 meV per spin.", "All of one atom's couplings add up to: Mn +32.3 meV.", "Cooled in UppASD, the model ends in another collinear order, 0.11 meV per spin below this order. That gain is 0.7% of the cooled state's energy. In that state the Mn–Mn pairs at 5.13 Å that are parallel in this order have a mean cosine of −1.00, and the Mn–Mn pairs at 5.89 Å that are parallel in this order have a mean cosine of −1.00. The gain is under twice what the fit misses its own energies by, so it doesn't show which state is really lower.", "In a classical Monte Carlo (UppASD) the cooled state orders at 13 K, against 126 K in mean field. Since that state isn't the collinear order that was calculated, only the mean-field figure, which is nearly the same for both, is given as a value.", "The remaining notes are on the crystal's structure and ground state.", "The crystal lies 62 meV per atom above another structure of this formula, one built by analogy with a form of Ca₂Pt₃O₈, in space group R-3m.", "The magnetic order is undecided, since the lowest states are too close to rank with confidence.", "The gap depends on the order: in r²SCAN+U and on the same k-points, another state, with opposed spins and no net moment, has a gap that is 0.24 eV wider."]}, "run_times": {"this_property": ["r²SCAN+U single point, 7 runs (spin-polarised): from 13 s (13 atoms, 4×4×4 k-mesh) to 32 s (26 atoms, 32 k-points) on 4 vCPUs (Intel Xeon), summing to 2.6 min.", "r²SCAN+U single point, 7 runs (26 atoms, 36 k-points, spin-polarised): 7 to 15 s each on 16 vCPUs (AMD EPYC), summing to 67 s.", "UppASD, classical Heisenberg Monte Carlo temperature scan with the model's ground state (3 spins and 33 couplings per cell, supercells of some thousands of spins): 25 s on 16 vCPUs (AMD EPYC).", "Together these used 35 vCPU-minutes."]}}